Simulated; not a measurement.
{"formula": "GdTi2O5", "space_group": "Pbam", "property": "dielectric response", "method": {"name": "r²SCAN+U (U = 1.4 eV on Ti) finite displacements for the vibrations and the Born charges, by forces and Berry phases, and HSE06 perturbation theory for the electronic permittivity, at 0 K, in its magnetic order and averaged over that order's domains", "program": "dft", "known_error": "In our tests of this method on magnetic insulators in which HSE06 gave a value, most of them with a U, the electronic permittivity was typically 5% from the measured one (12 crystals, whose mean errors reached 10%), and the static one typically 7% (15, many measured at room temperature, whose mean errors reached 21%)."}, "notes": ["Perturbation theory here doesn't take r²SCAN with spin, so the electronic permittivity is HSE06's, on the same structure.", "The indices and the reflectance, at normal incidence, hold well below the gap and above the vibrations, and the polarisability is by Clausius and Mossotti's relation. A single permittivity is a mean over directions, and the single index and the reflectance follow from the mean electronic permittivity. The principal indices are listed lowest first, and the birefringence is their spread.", "Tensors have x along a and y in the plane of a and b, and a Born tensor is that of the atom at its site's listed position, with a row for each direction of the field. An element's sites are numbered in the structure's order.", "The listed frequencies are harmonic, at Γ and transverse, with each degenerate set given once. Stability away from Γ wasn't calculated.", "The remaining notes are on the crystal's structure and ground state.", "In our tests on oxides, the gap in r²SCAN with a U missed measured ones by 0.5 eV on average, and was about as often too wide as too narrow.", "r²SCAN+U can choose the wrong magnetic order, or give one to a crystal that really has none."], "caution": "Some of these results are doubtful; see the notes after them.", "structure": {"cell": {"a": 7.611, "b": 8.592, "c": 5.857}, "sites": [["Gd", "4g", 0.1439, 0.331, 0], ["Ti", "4e", 0, 0, 0.2474], ["Ti", "4h", 0.1161, 0.6456, 0.5], ["O", "4f", 0, 0.5, 0.2822], ["O", "4g", 0.1732, 0.0593, 0], ["O", "4h", 0.1633, 0.087, 0.5], ["O", "8i", 0.1088, 0.7905, 0.2501]], "relaxed_in": "r²SCAN+U (U = 1.4 eV on Ti)", "starting_structure": "a guess, made by putting other elements into another crystal's structure, and relaxing or resizing it with learned potentials"}, "values": {"static_permittivity": 19.5, "electronic_permittivity": 4.95, "ionic_permittivity": 14.6, "refractive_index": 2.23, "principal_refractive_indices": [2.199, 2.22, 2.255], "birefringence": 0.056, "reflectance_below_the_gap": 0.144, "electronic_polarisability_Å3_per_formula_unit": 13.0, "static_permittivity_tensor": [[17.4, 0, 0], [0, 23.5, 0], [0, 0, 17.7]], "electronic_permittivity_tensor": [[4.93, 0, 0], [0, 4.84, 0], [0, 0, 5.09]], "born_charges_e": [{"site": "Gd", "mean": 4.14, "tensor": [[4.17, 0.5, 0], [-0.24, 4.31, 0], [0, 0, 3.92]]}, {"site": "Ti1", "mean": 3.75, "tensor": [[3.2, -0.86, 0], [-0.83, 4.67, 0], [0, 0, 3.39]]}, {"site": "Ti2", "mean": 4.5, "tensor": [[3.95, 0.19, 0], [0.2, 4.92, 0], [0, 0, 4.63]]}, {"site": "O1", "mean": -2.5, "tensor": [[-2.0, -1.01, 0], [-0.46, -2.66, 0], [0, 0, -2.85]]}, {"site": "O2", "mean": -2.65, "tensor": [[-2.19, 0.26, 0], [0.32, -3.06, 0], [0, 0, -2.68]]}, {"site": "O3", "mean": -1.89, "tensor": [[-3.19, -0.64, 0], [-0.73, -1.32, 0], [0, 0, -1.15]]}, {"site": "O4", "mean": -2.68, "tensor": [[-1.97, 0.66, -0.17], [0.48, -3.43, 0.95], [0.05, 0.88, -2.63]]}], "infrared_active_frequencies_cm-1": [72, 105, 132, 136, 140, 147, 147, 170, 211, 221, 249, 268, 272, 291, 319, 321, 349, 357, 373, 374, 413, 418, 431, 432, 445, 447, 494, 504, 515, 565, 589, 619, 678, 678, 793, 802], "permittivity_that_each_adds": [0.0, 0.65, 0.07, 1.87, 1.25, 0.58, 0.17, 0.0, 0.0, 0.98, 0.0, 0.05, 0.01, 3.56, 0.15, 0.0, 0.04, 1.37, 0.37, 0.03, 0.0, 0.09, 0.0, 0.09, 1.68, 0.23, 0.03, 0.19, 0.41, 0.11, 0.07, 0.11, 0.09, 0.21, 0.1, 0.01], "other_optical_frequencies_cm-1": [93, 97, 102, 109, 118, 124, 133, 142, 153, 163, 169, 181, 195, 199, 201, 223, 225, 233, 233, 243, 265, 272, 275, 296, 306, 314, 320, 349, 365, 366, 382, 394, 397, 406, 414, 417, 425, 438, 447, 448, 461, 477, 478, 483, 489, 491, 502, 506, 553, 559, 598, 602, 626, 652, 741, 810, 836], "highest_polar_longitudinal_frequency_cm-1": 845}, "ground_state": {"method": "r²SCAN+U", "program": "dft", "energy_above_hull_meV_per_atom": 0, "magnetic_order": "antiferromagnetic", "kind_of_order_is_decided_in_this_method": false}, "notes_on_the_results": {"notes": ["Of the 14.6 that the ions add to the mean permittivity, 3.56 comes from the vibration at 291 cm⁻¹ (kinetic energy 67% O and 32% Ti), 1.87 from that at 136 cm⁻¹ (58% Gd, 24% O and 19% Ti) and 1.68 from that at 445 cm⁻¹ (62% O and 38% Ti). The lowest vibration that adds 0.1 or more is at 105 cm⁻¹ (74% Gd and 17% Ti), and adds 0.65. The polar vibrations' mean frequency, weighted by what each adds and taken over inverse squares, is 203 cm⁻¹.", "The lowest optical vibration's kinetic energy is 43% Gd, 39% O and 17% Ti, and the highest one's 79% O and 21% Ti.", "Where the gap without exact exchange is narrow or closed, as it is here, HSE06's electronic permittivity can be far off.", "The structure's symmetry forbids piezoelectricity.", "For comparison, the crystal was relaxed again and calculated wholly in PBEsol, with a U of 4 eV on Ti. Its volume there is 0.7% smaller. Its gap on the k-mesh is then 1.14 eV. That gives a mean electronic permittivity of 5.48 and a static one of 20.5, with the lowest vibration at 64 cm⁻¹. That relaxation, and any run in PBEsol with phonons or Berry phases, count in this record's times, but not in its values.", "The remaining notes are on the crystal's structure and ground state.", "The magnetic order is undecided, since the lowest states are too close to rank with confidence."]}, "run_times": {"this_property": ["r²SCAN+U finite-difference Γ-point phonons with their ground state (32 atoms, 60 k-points, spin-polarised): 97 min on 16 vCPUs (AMD EPYC).", "r²SCAN+U single point with Berry-phase polarisation, 49 runs (32 atoms, 175 k-points, spin-polarised): 2.4 to 13 min each on 16 vCPUs, summing to 3.4 h.", "HSE06 single point (32 atoms, 24 k-points, spin-polarised): 27 min on 16 vCPUs (Intel Xeon).", "HSE06 DFPT permittivity and Born charges with their ground state (32 atoms, 24 k-points, further k-points of its own for the field's response, spin-polarised): 18 min on 32 vCPUs (AMD EPYC).", "PBEsol+U single point, 2 runs (32 atoms, 24 k-points, spin-polarised): 54 to 57 s each on 4 vCPUs (AMD EPYC).", "PBEsol+U single point (32 atoms, 112 k-points, spin-polarised): 55 s on 16 vCPUs (AMD EPYC).", "PBEsol+U search for the lowest filling of the orbitals (32 atoms, 8 k-points, spin-polarised, light settings): 4.3 min on 4 vCPUs (AMD EPYC).", "PBEsol+U relaxation (32 atoms, 24 k-points, spin-polarised, 6 steps): 34 s on 16 vCPUs (AMD EPYC).", "PBEsol+U single point with band energies, 2 runs (32 atoms, 112 k-points, spin-polarised): 99 s (bands at 77 k-points) and 1.7 min (bands at 21 k-points) on 16 vCPUs (AMD EPYC).", "PBEsol+U DFPT Γ-point phonons, permittivity and Born charges with their ground state (32 atoms, 60 k-points, further k-points of its own for the field's response, spin-polarised): 35 min on 16 vCPUs (AMD EPYC).", "Together these used 108 vCPU-hours."]}}